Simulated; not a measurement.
{"formula": "YSi2", "space_group": "I4_1/amd", "property": "orbital make-up of the electronic states", "method": {"name": "r²SCAN, with Löwdin's projections of the states", "program": "our DFT code", "known_error": "In our tests on 61 crystals, our DFT code and VASP agreed within 0.05 eV on a centre and 1 point on a share nine times in ten, but another choice of orbitals often changes a share by 10 to 60% of itself, and typically moves a centre by 0.1 eV, or by 0.3 for an early metal's d and 0.7 for a metal's p."}, "notes": ["Our DFT code projects the states on free atoms' orbitals, made orthogonal by Löwdin's method, and our own script averages over energy, so counts and shares are approximate.", "A shell's centre is the mean energy of the middle 80% of its filled states, over all its element's atoms, and its marks are the means around their 10% and 90% points. Its count includes its share of the bonds, so a formally empty shell has one too.", "Energies are from the Fermi level, and states are counted down to −17 eV. A shell may have gaps between its marks, so its centre is a mean and needn't be a level. Weight in a distant band can pull a mark far out, and the centre too.", "Densities of states are of both spins, and are converged to about 5%, except beside narrow peaks and in dips. Those at the Fermi level are averaged over about 0.1 eV, so beside a steep edge they take in its tail.", "The rest of the states lies in shells that aren't named, such as most elements' outer s, or in no orbital, as between the atoms. Most metals' empty p shells aren't projected on, so their neighbours' counts and shares take in part of that weight.", "The d shell of Y is wide enough to take in part of the neighbours' states, so its weight in the filled states and at the Fermi level can be too high."], "caution": "The crystal's structure or ground state is in some doubt; see the notes after the results.", "values": {"filled_shells": {"Y 4d": {"electrons_per_atom": 2.3, "centre_eV": -3.07, "lower_mark_eV": -8.9, "upper_mark_eV": -0.6}, "Si 3p": {"electrons_per_atom": 2.9, "centre_eV": -4.45, "lower_mark_eV": -8.8, "upper_mark_eV": -1.5}}, "states_at_the_fermi_level_per_eV_per_atom": 0.41, "mean_states_per_eV_per_atom_in_ranges_from_the_fermi_level": {"−1.5 to 0 eV": 0.33, "−0.3 to 0 eV": 0.39, "0 to 0.3 eV": 0.43, "0 to 1.5 eV": 0.5}, "shares_at_the_fermi_level_percent": {"Si 3p": 38, "Y 4d": 36, "the rest": 26}, "states_at_the_fermi_level_per_eV_per_atom_of_its_element": {"Y 4d": 0.44, "Si 3p": 0.23}}, "structure": {"origin_choice": 2, "cell": {"a": 3.99, "c": 14.439}, "sites": [["Y", "4a", 0, 0.75, 0.125], ["Si", "8e", 0, 0.25, 0.2925]], "relaxed_in": "r²SCAN", "starting_structure": "a calculated one from the Materials Project"}, "ground_state": {"method": "r²SCAN", "program": "our DFT code", "energy_above_hull_meV_per_atom": 78, "magnetic_order": "none"}, "notes_on_the_results": {"notes": ["Within 1.5 eV of the Fermi level the density of states, per eV and atom and averaged over about 0.1 eV, is highest (0.59) at +0.95 eV. Within 1.5 eV of the Fermi level it is lowest (0.22) at −1.10 eV.", "The remaining notes are on the crystal's structure and ground state.", "Learned potentials relaxed some other structures of this formula and put them higher, and DFT didn't calculate them, so one may still be lower."]}, "run_times": {"this_property": ["Our DFT code, r²SCAN single point with density of states (6 atoms, 9×9×9 k-mesh, 17×17×17 k-mesh for the density of states): 7 s on 16 vCPUs (AMD EPYC)."]}}